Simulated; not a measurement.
{"formula": "AmIrIn", "space_group": "P-62m", "property": "Mössbauer parameters", "of": {"nucleus": "193Ir"}, "method": {"name": "r²SCAN", "program": "dft", "known_error": "These runs use the DFT code's usual PAW data, as the ground state did."}, "notes": ["The hyperfine field rests on the calculated magnetic order, leaves out its orbital and dipolar parts, which can be as large, and isn't given as a value. It has hardly been tested at this nucleus, and may be several times off.", "Spin–orbit coupling is left out, which can move the gradients at and beside Am, Ir and In. In our tests it moved some heavy elements' by next to nothing, and Bi's in Bi₂Se₃ by over half.", "The gradients are those of the magnetic state, whose order, uneven filling of the orbitals or slight distortion can give a site a gradient or an asymmetry that the structure's symmetry forbids.", "The remaining notes are on the crystal's structure and ground state.", "Nearly all the compounds of Am from which the hull is built are copies of like elements' compounds, so a missing competing phase is likelier than usual.", "A partly filled 5f shell has several states in r²SCAN, and a calculation can end in one that is up to 0.1 eV per atom above the lowest, with another gap and another ranking of the magnetic orders. In our tests, r²SCAN's volumes for metals with moments on americium ran from 4 to 15% too large. In our tests against measurement, r²SCAN bound trivalent americium too weakly, by about 0.8 eV for each Am atom, and tetravalent by 0.4. So it can make americium divalent where it really isn't.", "The ground state's moments on americium are the spins alone, without the orbital moments that spin–orbit coupling brings. In trivalent americium, the usual kind, the orbital moment cancels the spin, so americium may really have no moment.", "DFT can miss strong correlation in the 5f bands of americium, so the real states at the Fermi level may be quite different.", "r²SCAN can give a metal moments that are too large, or that the real one lacks, and can choose the wrong order."], "caution": "The crystal's structure or ground state is in some doubt; see the notes after the results.", "values": {"sites": {"Ir1": {"isomer_shift_mm_per_s": 0.65, "quadrupole_splitting_mm_per_s": 0.43, "Vzz_1e21_V_per_m2": 2.62, "asymmetry": 0.58, "Vzz_axis": "along c", "contact_hyperfine_field_T": null}, "Ir2": {"isomer_shift_mm_per_s": 1.6, "quadrupole_splitting_mm_per_s": 3.12, "Vzz_1e21_V_per_m2": 20.2, "asymmetry": 0.09, "Vzz_axis": "along c", "contact_hyperfine_field_T": null}}, "mean_isomer_shift_mm_per_s": 1.28}, "structure": {"cell": {"a": 7.424, "c": 4.133}, "sites": [["Am", "3f", 0.4132, 0, 0], ["Ir", "1a", 0, 0, 0], ["Ir", "2d", "1/3", "2/3", 0.5], ["In", "3g", 0.7492, 0, 0.5]], "relaxed_in": "r²SCAN", "starting_structure": "a calculated one, made by putting other elements into a structure from the Materials Project or the Crystallography Open Database, with its cell estimated from like compounds, by learned potentials and a fit to DFT's volumes"}, "ground_state": {"method": "r²SCAN", "program": "dft", "energy_above_hull_meV_per_atom": 0, "magnetic_order": "antiferromagnetic", "kind_of_order_is_decided_in_this_method": false}, "notes_on_the_results": {"notes": ["The parameters are for atoms at rest. Velocities are for the γ ray of 73 keV. The splitting has the sign of eQVzz, for the ground level's tabulated quadrupole moment Q of +751 mb (Stone, IAEA, INDC(NDS)-0833, 2021). A site's number counts its element's sites in the structure's order.", "At Ir1 the calculation gives a contact hyperfine field of size 18.7 T.", "At Ir2 the calculation gives a contact hyperfine field of zero.", "By Löwdin's projections in the DFT code, Ir1's d orbitals hold 8.19 electrons, and dxy + dx²−y² − (dxz + dyz)/2 − dz² is +0.04, with z along the axis of Vzz; Ir2's d orbitals hold 8.12 electrons, and dxy + dx²−y² − (dxz + dyz)/2 − dz² is −0.05, with z along the axis of Vzz. These counts move charge from anions to cations, so they compare only between sites with like neighbours, and to about 0.03 electron. A positive imbalance makes Vzz more positive, but uneven p orbitals, which aren't counted, often outweigh it.", "The isomer shift is against Ir metal, from the density at the nucleus by a straight line that is fitted to the measured shifts of 7 sites. So few sites make the known error itself unsure, and five of them are complex ions, which we calculated in salts of our own choice.", "The remaining notes are on the crystal's structure and ground state.", "The magnetic order is undecided, since the lowest states are too close to rank with confidence.", "Spin–orbit coupling takes the ground state's density of states at the Fermi level from 0.79 to 1.05 per eV per atom. So large a change may come from a sharp peak, and is then unreliable."]}, "run_times": {"this_property": ["r²SCAN single point with electric field gradients (18 atoms, 576 k-points, spin-polarised): 16 min on 16 vCPUs (Intel Xeon).", "r²SCAN single point with electric field gradients on a coarser k-mesh as a check (18 atoms, 240 k-points, spin-polarised): 3.2 min on 16 vCPUs (Intel Xeon).", "r²SCAN single point (18 atoms, 288 k-points, spin-polarised): 4.0 min on 16 vCPUs (Intel Xeon).", "Together these used 6.1 vCPU-hours."]}}